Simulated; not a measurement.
{"formula": "Ti3Mn", "space_group": "P4/mmm", "property": "plasma frequency and Fermi velocity", "method": {"name": "r²SCAN", "program": "The DFT code and BoltzTraP2 26.3.1", "known_error": "In our tests on 28 metals, its plasma frequencies missed the measured ones by 13% in the median and were mostly too high, most of all in the magnets Fe and FeSn, at 1.7 and 2.6 times the measured."}, "notes": ["BoltzTraP2 interpolated the bands from 168 irreducible k-points. The sums over the Fermi surface are at 300 K, without spin–orbit coupling. The plasma frequency is Drude's, unscreened. All electrons are taken to have one mean free path λ, which isn't calculated. Correlations that make electrons heavier are left out.", "These are the figures of the magnetic order that is given, and can change much with that order.", "The remaining notes are on the crystal's structure and ground state.", "r²SCAN can give a metal moments that are too large, or that the real one lacks, and can choose the wrong order."], "values": {"plasma_frequency_eV": 3.48, "rms_fermi_velocity_1e5_m_per_s": 2.91, "resistivity_times_mean_free_path_1e-16_ohm_m2": 12.2, "lowest_plasma_frequency_eV": 2.56, "highest_plasma_frequency_eV": 3.86, "resistivity_times_mean_free_path_along_best_axis_1e-16_ohm_m2": 10.0, "resistivity_times_mean_free_path_along_worst_axis_1e-16_ohm_m2": 21.9}, "structure": {"cell": {"a": 3.004, "c": 6.772}, "sites": [["Ti", "1a", 0, 0, 0], ["Ti", "2h", 0.5, 0.5, 0.2907], ["Mn", "1b", 0, 0, 0.5]], "relaxed_in": "r²SCAN", "starting_structure": "a calculated one from the Alexandria database"}, "ground_state": {"method": "r²SCAN", "program": "dft", "energy_above_hull_meV_per_atom": 49, "magnetic_order": "antiferromagnetic"}, "notes_on_the_results": {"notes": ["The plasma frequency is 3.86 eV in the ab plane and 2.56 along c, with a root mean square of 3.48. On their own k-mesh, these sums have 0.84 states per eV and atom at the Fermi level.", "The resistivity times λ is 10.0 × 10⁻¹⁶ Ω m² in the ab plane and 21.9 along c, with a harmonic mean of 12.2.", "The remaining notes are on the crystal's structure and ground state.", "Another structure of this formula, one from Alexandria in space group Immm, lies 47 meV per atom below the crystal."]}, "run_times": {"this_property": ["r²SCAN single point with band energies, 3 runs (8 atoms, 720 k-points, spin-polarised): from 11 s (bands at 168 k-points) to 16 s (bands at 320 k-points) on 16 vCPUs (AMD EPYC), summing to 43 s.", "BoltzTraP2, band interpolation and Boltzmann transport, 2 runs (8 atoms): 6 s (22 bands, 72 irreducible k-points) and 6 s (20 bands, 168 irreducible k-points) on 4 vCPUs (AMD EPYC).", "Together these used 12 vCPU-minutes."]}}